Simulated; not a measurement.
{"formula": "CsBiCuBr5", "space_group": "C2/c", "property": "relaxed structure and formation energy", "method": {"name": "r²SCAN+rVV10", "program": "dft"}, "notes": ["A learned potential took the relaxation's first steps, and DFT finished it. No distortion of lower symmetry was looked for, except any that an order of spins or orbitals brings, so the crystal may be unstable against one.", "The values with spin–orbit coupling rest on a further run, with no atom moved. All the others leave it out. In our tests on four compounds of Pb, formation energies lay 0.12 eV per atom below measured enthalpies on average without the coupling, and 0.03 below with it.", "The hull is built from a list of measured and predicted phases of these elements, in the same method. Most of those were relaxed by a learned potential and then loosely by DFT, which in a few left the potential's cell as it was.", "In our tests the cohesive energies of 22 transition metals missed by 0.4 eV per atom on average, and a compound carries its elements' errors in proportion.", "Without spin–orbit coupling, which lowers free atoms of Tl, Pb, Bi and Po, the cohesive energy is too high.", "A label such as Br1 counts that element's sites, in the structure's order.", "The formation energy is relative to bcc Cs, rhombohedral Bi, fcc Cu and solid Br₂.", "Our list of phases has no other structure of this formula, so none was compared.", "r²SCAN binds monovalent Cu in halides too weakly against divalent Cu and the metal, by 0.3 to 0.5 eV for each Cu atom in our tests against measurement. So it makes the real CuCl, CuBr and CuI unstable, and halides with less Cu too stable.", "r²SCAN+rVV10 puts Cu's and Ag's filled d levels too high, so such a compound's gap is typically 1 to 2 eV too narrow, and can close.", "With spin–orbit coupling a gap in r²SCAN+rVV10 is usually too narrow, so it needn't be nearer the real one than the gap without."], "values": {"formation_energy_eV_per_atom": -0.995, "energy_above_hull_meV_per_atom": 62, "cohesive_energy_eV_per_atom": 2.85, "band_gap_eV": 1.3, "gap_is_direct": false, "least_direct_gap_eV": 1.35, "density_g_per_cm3": 4.75, "volume_Å3_per_atom": 35.21, "magnetic_order": "none", "formation_energy_with_spin_orbit_eV_per_atom": -0.953, "band_gap_with_spin_orbit_eV": 0.74, "least_direct_gap_with_spin_orbit_eV": 0.79, "dimensions_of_bonding": 3, "is_polar": false, "nearest_neighbours_Å": {"Cu–Br": 2.41, "Bi–Br": 2.82, "Cs–Br": 3.48}, "neighbours": {"Cs": "9 Br (5 at 3.48 to 3.50 and 4 at 4.01 to 4.28 Å) and 1 Cu at 4.10 Å", "Bi": "6 Br (2 at 2.82, 2 at 2.89 and 2 at 2.91 Å) [BiBr₆ octahedron, angles 83 to 97°]", "Cu": "4 Br (2 at 2.41 and 2 at 2.49 Å) [CuBr₄ tetrahedron, angles 98 to 119°]", "Br1": "2 Bi at 2.82 Å (134° apart) and 1 Cs at 3.48 Å", "Br2": "1 Cu at 2.41 Å, 1 Bi at 2.89 Å (Cu–Br–Bi 121°) and 2 Cs at 3.49 and 4.01 Å", "Br3": "1 Cu at 2.49 Å, 1 Bi at 2.91 Å (Cu–Br–Bi 138°) and 2 Cs at 3.50 and 4.28 Å"}, "lowest_mixture_of_other_formulas": [{"formula": "Cs3Bi2Br9", "space_group": "P6_3/mmc", "share_of_atoms": 0.583, "formation_energy_eV_per_atom": -1.427, "structure_is_by_analogy": true}, {"formula": "Cu3Br4", "space_group": "P-43m", "share_of_atoms": 0.219, "formation_energy_eV_per_atom": -0.405, "structure_is_from": "OQMD"}, {"formula": "BiBr3", "space_group": "R-3", "share_of_atoms": 0.167, "formation_energy_eV_per_atom": -0.814, "structure_is_by_analogy": true}, {"formula": "Cu", "share_of_atoms": 0.031}], "energy_above_that_mixture_meV_per_atom": 62}, "structure": {"cell": {"a": 9.313, "b": 12.527, "c": 10.387, "beta": 111.59}, "sites": [["Cs", "4e", 0, 0.3664, 0.25], ["Bi", "4a", 0, 0, 0], ["Cu", "4e", 0, 0.6934, 0.25], ["Br", "4e", 0, 0.0885, 0.25], ["Br", "8f", 0.112, 0.2091, 0.6095], ["Br", "8f", 0.1934, 0.411, 0.9388]], "relaxed_in": "r²SCAN+rVV10", "before_relaxation": {"source": "a calculated one from the Alexandria database", "space_group": "C2/c", "cell": {"a": 9.617, "b": 12.913, "c": 10.781, "beta": 113.25}, "sites": [["Cs", "4e", 0, 0.3532, 0.25], ["Bi", "4a", 0, 0, 0], ["Cu", "4e", 0, 0.6937, 0.25], ["Br", "4e", 0, 0.0779, 0.25], ["Br", "8f", 0.0992, 0.2076, 0.6072], ["Br", "8f", 0.1919, 0.4197, 0.9212]]}}, "notes_on_the_results": {"notes": ["Through its 6 Br, Bi shares corners with 2 Bi (Bi–Br–Bi 134°) and 4 Cu. Through its 4 Br, Cu shares corners with 4 Bi. That count leaves out Cs.", "The Cs₃Bi₂Br₉ in the mixture lies 4 meV per atom below a measured form, which is in space group P-3m1 (COD 2106376).", "No moments survive from a start with parallel spins.", "The band gap is indirect, from a point near k = (0.58, 0, 0.12) to Γ. The least direct gap lies at Γ. Here k is in the reciprocal axes of the conventional cell."], "on_the_method": {"known_error": "On compounds with a large volume per atom in our tests, it missed measured formation enthalpies by 0.06 eV per atom and volumes by 1.7% on average. Its competing phases and elements may have used any of our builds. Put on one zero, their energies agreed within 0.13 meV per atom in nine of ten, but about one magnetic run in fifty ended in another state."}}, "run_times": {"relaxation_and_ground_state": ["The learned potential PET-MAD, first guess at the structure, which DFT may not use (16 atoms): 21 s on 4 vCPUs (Intel Xeon).", "r²SCAN+rVV10 single point (16 atoms, 18 k-points, spin-polarised): 9 s on 16 vCPUs (Intel Xeon).", "r²SCAN+rVV10 single point (16 atoms, 12 k-points): 21 s on 4 vCPUs (Intel Xeon).", "r²SCAN+rVV10 relaxation, 2 runs (16 atoms): 14 s (18 k-points, 7 steps) and 24 s (84 k-points, 2 steps) on 16 vCPUs (Intel Xeon).", "r²SCAN+rVV10 single point with band energies, 2 runs (16 atoms, 18 k-points): 15 s (bands at 52 k-points) and 17 s (bands at 23 k-points) on 16 vCPUs (Intel Xeon).", "r²SCAN+rVV10+SOC single point with band energies, 2 runs (16 atoms, 12 k-points): 27 s (bands at 10 k-points) and 28 s (with a search for the band edges over many further k-points) on 16 vCPUs (Intel Xeon).", "Together these used 39 vCPU-minutes."]}}